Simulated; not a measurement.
{"formula": "RbVBr3", "space_group": "P6_3/mmc", "property": "lattice thermal conductivity", "of": {"temperature_K": 300}, "method": {"name": "the phonons' Boltzmann equation by relaxation times, with three-phonon and isotope scattering but none by spins, and wave-like tunnelling between branches, on forces from r²SCAN+U+rVV10", "program": "The DFT code and phono3py 4.13, with our own scripts for the force constants", "known_error": "In our tests near 300 K, some in PBEsol, crystals that were too anharmonic for this method or had imaginary modes came out at 0.3 to 4 times the measured value."}, "notes": ["The remaining notes are on the crystal's structure and ground state.", "In our tests on five chlorides and bromides, the gap in r²SCAN with a U was up to 1.5 eV too narrow.", "r²SCAN+U+rVV10 can choose the wrong magnetic order, or give one to a crystal that really has none."], "caution": "Some of these results are doubtful; see the notes after them.", "structure": {"cell": {"a": 7.388, "c": 6.256}, "sites": [["Rb", "2c", "1/3", "2/3", 0.25], ["V", "2a", 0, 0, 0], ["Br", "6h", 0.8343, 0.6686, 0.25]], "relaxed_in": "r²SCAN+U+rVV10 (U = 1 eV on V)", "starting_structure": "a measured one from the Crystallography Open Database"}, "values": {"conductivity_W_per_m_K": null}, "ground_state": {"method": "r²SCAN+U+rVV10", "program": "dft", "energy_above_hull_meV_per_atom": 0, "magnetic_order": "antiferromagnetic"}, "notes_on_the_results": {"notes": ["The conductivity isn't settled, since the fitted force constants give imaginary phonons, among them one of 9i cm⁻¹ at K (in the Brillouin zone of P6_3/mmc), moving the atoms mostly along c, with 83% of its kinetic energy on Br and 17% on V, which may be the fit's error or a real instability.", "With the imaginary modes simply left out, phono3py gives 1.1 W/(m K) at 300 K, as a mean over directions, with principal values from 0.47 to 2.2. That is by relaxation times and tunnelling, and without four-phonon scattering. It may be far off, and counts as no value. In our test in DFT, five real crystals with modes of up to 110i cm⁻¹ came out at 0.3 to 1.9 times their measured conductivities.", "The forces are those of the antiferromagnetic state that was calculated, at 0 K. Its spins then have less symmetry than the crystal, so the fit averages the force constants over their domains, and misses the harmonic forces by 0.6%. Heat that the spins carry is left out, and so is their scattering of phonons. That scattering would lower the lattice's part, above all where the spins are disordered. In our test at 300 K, MnF₂, MnO and MnTe, and NiO and Fe₂O₃ with a U, came out at 0.7 to 1.4 times their measured conductivities, but Cr₂O₃ at 3.4 times.", "Its harmonic spectrum, by frozen waves, leaves it unsettled whether any mode is imaginary. The lowest came out at 8i cm⁻¹ at K."]}, "run_times": {"this_property": ["Drawing of randomly displaced supercells: 2 s on 4 vCPUs (AMD EPYC).", "r²SCAN+U+rVV10 single point, 38 runs (spin-polarised): from 15 s (60 atoms, 2 k-points) to 93 s (100 atoms, 6 k-points) on 16 vCPUs (AMD EPYC), summing to 21 min.", "PBEsol+U single point (20 atoms, 18 k-points, spin-polarised): 15 s on 4 vCPUs (AMD EPYC).", "PBEsol+U single point (20 atoms, 90 k-points, spin-polarised): 9 s on 16 vCPUs (AMD EPYC).", "PBEsol+U relaxation (20 atoms, 18 k-points, spin-polarised, 5 steps): 8 s on 16 vCPUs (AMD EPYC).", "PBEsol+U single point with band energies, 2 runs (20 atoms, 90 k-points, spin-polarised): 20 s (bands at 39 k-points) and 31 s (bands at 49 k-points) on 16 vCPUs (AMD EPYC).", "PBEsol+U DFPT permittivity and Born charges with their ground state (20 atoms, 36 k-points, further k-points of its own for the field's response, spin-polarised): 42 s on 16 vCPUs (AMD EPYC).", "phono3py, harmonic phonons, after a fit of force constants to given forces (10 atoms, 891 q-points): 16 s on 16 vCPUs (AMD EPYC).", "phono3py, phonon Boltzmann transport by relaxation times with three-phonon scattering, after a fit of force constants to given forces (10 atoms, 891 q-points): 1.9 min on 16 vCPUs (AMD EPYC).", "Together these used 6.6 vCPU-hours."]}}